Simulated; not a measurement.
{"formula": "Ag3TaS4", "space_group": "P-43m", "property": "point defect", "of": {"defect": "S vacancy"}, "method": {"name": "r²SCAN+rVV10 supercell at one k-point, searched from several starting structures in PBEsol, corrected for its size, and set against HSE06's band edges", "program": "VASP 6.6.1, with our DFT code for the band edges and the permittivity, our DFT code for the search for higher spins, and pydefect 0.10.1 for the correction", "known_error": "Seven anion vacancies' levels were 0.6 eV from measured ones on average; formation energies were 0.5 eV off for Schottky and Frenkel pairs, nearly all in halides, and a like calculation of neutral oxygen vacancies was 0.8 eV off."}, "notes": ["Charges from +2 to −2 were calculated, in a supercell of 48 atoms whose images lie 10.4 Å apart. There, at one mean-value k-point, away from Γ, VASP relaxed eleven defect structures with PBEsol, and then, with r²SCAN+rVV10, the best at each charge that the defect held. A relaxation stops, often at its first step in the second functional, once it is predicted to gain under 4 meV more in the first or 8 meV in the second, and that gain is counted. One that runs out of steps may have up to 50 meV left. The size correction (after Kumagai and Oba) uses a static permittivity of 4.9.", "The remaining notes are on the crystal's structure and ground state.", "r²SCAN+rVV10 puts Cu's and Ag's filled d levels too high, so such a compound's gap is typically 0.6 to 1.1 eV too narrow, and can close."], "caution": "Some of these results are doubtful; see the notes after them.", "values": {"host_band_gap_eV": 2.78, "stable_charges": [0, -1], "transition_levels": [{"charges": "0/-1", "above_valence_band_eV": 2.56, "below_conduction_band_eV": 0.22}], "formation_energy_with_fermi_level_at_valence_band_top_eV": {"+1": 2.54, "0": 2.11, "-1": 4.67, "-2": 7.91}, "formation_energy_with_fermi_level_in_mid_gap_eV": 2.11, "growth_for_these_energies": {"favours_the_defect": "most", "chemical_potentials_from_elements_at_0_K_eV": {"S": -0.32}, "in_equilibrium_with": ["the phases into which the crystal would decompose, in its place", "elemental Ag", "solid Ag₂S from the Materials Project"]}, "opposite_growth": {"chemical_potentials_from_elements_at_0_K_eV": {"S": -0.08}, "in_equilibrium_with": ["the phases into which the crystal would decompose, in its place", "solid Ag₂S from the Materials Project", "solid AgS₂ (structure by analogy)"], "adds_to_formation_energy_eV": 0.24}, "unpaired_electrons": {"0": 0, "-1": 1}, "capture_of_a_carrier": {"charge_before": -1, "captures": "hole", "zero_phonon_line_eV": 2.56, "relaxation_energy_eV": 0.24, "mean_phonon_energy_meV": 26, "huang_rhys_factor": null, "classical_barrier_to_nonradiative_capture_eV": null, "emission_peak_if_radiative_eV": 2.32, "emission_width_at_300_K_eV": 0.28}}, "structure": {"cell": {"a": 6.015}, "sites": [["Ag", "3c", 0, 0.5, 0.5], ["Ta", "1b", 0.5, 0.5, 0.5], ["S", "4e", 0.2762, 0.2762, 0.2762]], "relaxed_in": "r²SCAN+rVV10", "starting_structure": "a calculated one, made by putting other elements into a structure from the Materials Project or the Crystallography Open Database and relaxing it with the learned potential PET-OMat"}, "ground_state": {"method": "r²SCAN+rVV10", "program": "our DFT code", "energy_above_hull_meV_per_atom": 34, "magnetic_order": "none"}, "notes_on_the_results": {"notes": ["Aligned by the mean electrostatic potential, HSE06's valence-band top lies 0.41 eV below r²SCAN+rVV10's, and its conduction-band bottom 0.36 eV above r²SCAN+rVV10's, whose gap is 2.01 eV with the supercell's settings. These values leave out spin–orbit coupling, which narrows the ground state's gap by 0.05 eV. Unless it is said below, a deep level stays put while those edges move, so its depth changes by that edge's shift.", "No positive state was found to be stable in the gap (though the crossing (+1/0) lies only 0.43 eV inside the valence band).", "At a charge of 0, its nearest Ta (at first 2.33 Å away) moves about 0.2 Å outwards, and its 3 nearest Ag (at first 2.53 Å away) move about 0.85 Å inwards. At a charge of −1, with one unpaired electron and 39% of the atoms' spin on one Ta, its nearest Ta (at first 2.33 Å away) moves about 0.1 Å outwards, and its 3 nearest Ag (at first 2.53 Å away) move by 0.6 to 0.8 Å inwards.", "These energies put the crystal 34 meV per atom above its competing phases of other formulas, so it is taken as level with them, which narrows the chemical potentials' range or fixes them.", "Where a closed shell's last filled and first empty orbitals lay close in energy and were at least partly localised, our DFT code relaxed it in r²SCAN+rVV10 both without spin and as a triplet. For the charge of −2, where they lay 0.30 eV apart, the triplet puts an electron into the conduction band, and so isn't counted as a state of the defect; its total energy is 0.11 eV higher than the closed shell's. With the true, wider gap the defect might hold such a triplet, so the spin at −2 is unsure in r²SCAN+rVV10. No state with opposed spins and no net moment was sought.", "At a charge of −1 the defect can capture a hole from the valence-band top, which frees 2.56 eV. The atoms then move, by 6.1 amu^½ Å in mass-weighted distance, and give 0.24 eV to phonons, so the emission peaks at 2.32 eV. Of that relaxation, 0.02 eV is the correction for the cell's size, mostly for the ions' polarisation beyond it. The motion and its forces are only those within the cell. By the forces that set off that motion, the phonons' mean energy is 26 meV. That makes the band 0.19 eV wide at half its height in the cold, and 0.28 eV at 300 K. The classical barrier to capture and the Huang–Rhys factor are too sensitive to the small forces that were left on the initial structure to be given. Any error in HSE06's gap passes into these energies. Stiff modes rule the phonons' mean energy, and far softer ones the atoms' motion, so a Huang–Rhys factor made from that energy couldn't be trusted. In our tests in GaN, this method's emission peaks were 0.15 to 0.9 eV too low.", "At a charge of −2, where it isn't stable, the last carriers may be the band's own, which only so small a cell holds near the defect. The level (0/−1) lies inside r²SCAN's own conduction band, and would leave the gap if it moved with that edge to HSE06's. HSE06 often makes so wide a gap too narrow, by a few tenths of an eV or, in the widest, by over 2 eV, so levels may lie further from one edge or both than is given, and one just inside the true gap may be missed. The edges' error also passes into the formation energies of charged states, and of those with a shallow or localised carrier."]}, "run_times": {"this_property": ["Our DFT code, r²SCAN single point, 2 runs (8 atoms): 7 s (54 k-points) and 8 s (256 k-points) on 4 vCPUs (AMD EPYC).", "Our DFT code, r²SCAN single point with band energies, 3 runs (8 atoms, 54 k-points): from 7 s (bands at 6 k-points) to 11 s (bands at 4 k-points) on 4 vCPUs, summing to 26 s.", "Our DFT code, HSE06 single point with band energies (8 atoms, 54 k-points, bands at 2 k-points): 42 s on 16 vCPUs (AMD EPYC).", "Our DFT code, r²SCAN single point with band energies (8 atoms, 5×5×5 k-mesh, bands at 4 k-points): 6 s on 4 vCPUs (AMD EPYC).", "Our DFT code, r²SCAN DFPT Γ-point phonons, permittivity and Born charges with their ground state (8 atoms, 5×5×5 k-mesh, further k-points of its own for the field's response): 24 s on 16 vCPUs (AMD EPYC).", "pydefect, finite-size charge corrections, 15 runs: 2 to 3 s each on 4 vCPUs, summing to 34 s.", "Our DFT code, r²SCAN+rVV10 relaxation of a supercell's atoms, to compare its spins, 2 runs (47 atoms, 1 k-point): 2.5 min (3 steps) and 11 min (spin-polarised, 6 steps) on 4 vCPUs (Intel Xeon).", "Its runs, timed or not, include those on the perfect crystal, and any on an element, but not those behind its hull of competing phases."]}}